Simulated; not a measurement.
{"material": "amorphous Si₆₉Mg₁₉B₁₂ oxide", "family": "silicate glasses and oxynitrides", "design": {"base": "Si", "second": "Mg", "second_percent": 19, "third": "B", "third_percent": 12, "fourth": null, "fourth_percent": 0, "nitrogen": 0}, "nominal_atomic_percent": {"B": 4.36, "Mg": 6.91, "O": 63.64, "Si": 25.09}, "method": "One cell of this glass, which learned potentials quenched from the melt and DFT then relaxed. One cell's values scatter about the glass's. Springs kept the hot anions from pairing. So fast a quench leaves more disorder than a real glass has, and the composition may really crystallise or unmix. VASP then calculated the cells in r²SCAN+rVV10 at one k-point, without spin. A cell counts as relaxed if no force is over 0.15 eV/Å. A learned potential proposes how the ions follow a strain or a field, and directions in which it slides are pinned. That can leave one cell's modulus a fifth too high. The moduli are Voigt's averages, an upper bound. Neighbours are counted within 1.32 times the cation's usual distance to its three nearest anions, and their means are over the cations. The mean bond length averages each kind of bond's median. The formation energy is from the elements' crystals and molecules, whose runs had their own cutoff and k-meshes, with no correction. The electrons' responses are plain r²SCAN's. The spectrum is of independent electrons on a finer mesh, with the empty bands raised by HSE06's shift. Tauc's line is fitted where α is 30,000 to 200,000 per cm, and no gap is given where it ends well below the cells' lowest transitions. The index is at 633 nm, from ε∞ in a finite field, with that spectrum's dispersion.", "check_against_measurements": {"summary": "Against measurements on dense films and bulk glasses of oxides and oxynitrides, this method's mean error, and its root-mean-square error in a change, were: density 1% low and 5% (45 cases); Young's modulus 18% low and 21% (29 cases); index 1% high and 3% (34 cases); dielectric constant κ 3% low and 37% (76 cases); Tauc gap 13% low and 23% (31 cases, and 1 with no value). Over amorphous materials of all sorts, they were 1% high and 2% for 50 bond lengths, and 1% high and 13% for 53 coordination numbers. No formation energy or thermal conductivity was compared.", "properties": {"density": {"bar": "met", "least_change_taken_as_resolved": "12%"}, "Young's modulus": {"bar": "missed, with an error in a change of 21% (23% among films), against a bar of 11% and 64% for predicting no change", "least_change_taken_as_resolved": "26%"}, "refractive index": {"bar": "missed, with an error in a change of 4.1% among films, against a bar of 3.5% and 19% for predicting no change", "least_change_taken_as_resolved": "7%"}, "dielectric constant κ": {"bar": "missed, with an error in a change of 37% (45% among films), against a bar of 15% and 90% for predicting no change", "least_change_taken_as_resolved": "57%"}, "Tauc gap": {"bar": "missed, with an error in a change of 23%, against a bar of 9% and 39% for predicting no change", "least_change_taken_as_resolved": "26%"}, "mean bond length": {"bar": "missed, with an error in a change of 2.7% among films, against a bar of 2% and 22% for predicting no change", "least_change_taken_as_resolved": "4%"}, "mean coordination number": {"bar": "missed, with an error in a change of 13% (15% among films), against a bar of 10% and 69% for predicting no change", "least_change_taken_as_resolved": "17%"}}}, "atoms_in_the_cell": {"B": 4, "Mg": 7, "O": 63, "Si": 25}, "density_g_per_cm3": 2.413, "youngs_modulus_gpa": 66.139, "mean_coordination": 3.917, "mean_bond_length_angstrom": 1.681, "formation_energy_ev_per_atom": -2.908, "static_dielectric_constant": 4.715, "refractive_index": 1.518, "tauc_gap_ev": 6.71, "bulk_modulus_gpa": 35.874, "shear_modulus_gpa": 27.726, "electronic_dielectric_constant": 2.277, "hse06_gap_between_levels_at_gamma_ev": 5.922, "failures": [], "structure_from_the_learned_potential": {"cubic_cell_side_angstrom": 11.0, "positions_angstrom": {"B": [[1.8, 9.877, 3.821], [6.999, 9.816, 7.586], [4.123, 9.583, 5.621], [2.733, 0.604, 5.322]], "Mg": [[2.289, 1.788, 2.604], [8.665, 7.882, 6.083], [5.808, 7.179, 7.038], [9.332, 2.318, 9.312], [8.414, 5.146, 7.418], [5.409, 8.011, 9.688], [5.219, 1.55, 3.208]], "O": [[9.253, 6.923, 3.359], [6.448, 8.762, 8.218], [10.285, 0.102, 6.074], [4.198, 8.51, 6.455], [10.643, 9.114, 7.838], [9.567, 9.557, 3.056], [8.192, 2.187, 10.767], [3.417, 10.673, 6.022], [7.036, 9.809, 3.495], [5.724, 4.521, 10.152], [6.879, 6.85, 10.531], [8.743, 0.786, 3.977], [2.169, 7.099, 0.944], [4.216, 8.866, 10.806], [8.204, 1.673, 6.374], [9.78, 0.614, 8.637], [1.605, 9.47, 0.007], [8.89, 7.01, 7.78], [3.96, 2.645, 10.703], [3.87, 0.965, 1.714], [10.676, 7.206, 5.422], [6.125, 2.559, 7.44], [4.548, 3.886, 5.853], [6.813, 8.045, 5.528], [6.019, 7.4, 3.185], [8.289, 8.073, 1.308], [10.283, 2.578, 5.017], [4.751, 9.465, 4.421], [8.957, 3.46, 2.905], [0.073, 6.739, 9.109], [1.418, 9.17, 4.922], [4.113, 5.739, 3.738], [10.899, 7.997, 1.5], [10.815, 4.871, 3.898], [5.908, 1.324, 4.991], [5.885, 0.826, 0.054], [4.259, 7.012, 8.37], [1.865, 9.385, 2.568], [3.738, 2.716, 3.592], [1.968, 7.337, 6.766], [2.185, 4.874, 2.148], [2.21, 4.344, 4.826], [8.35, 9.732, 7.135], [7.567, 4.703, 1.034], [4.09, 3.97, 8.344], [2.658, 9.147, 8.63], [6.371, 5.215, 7.316], [5.239, 5.808, 1.363], [1.818, 6.802, 4.058], [6.705, 2.39, 2.016], [9.094, 8.467, 9.869], [8.014, 0.178, 1.517], [3.37, 0.242, 10.143], [6.543, 4.7, 3.374], [0.65, 4.961, 10.949], [9.315, 6.07, 10.85], [2.654, 1.878, 5.773], [8.743, 5.58, 5.551], [6.324, 10.958, 7.261], [0.531, 2.531, 2.669], [9.782, 4.295, 8.95], [3.169, 5.093, 10.607], [2.163, 0.222, 4.074]], "Si": [[3.182, 7.972, 7.669], [7.5, 3.811, 2.387], [1.421, 8.492, 1.265], [6.576, 1.359, 6.421], [8.329, 10.613, 2.984], [9.98, 7.851, 8.622], [9.407, 1.279, 5.363], [4.178, 4.032, 9.943], [2.021, 5.513, 0.654], [4.277, 1.114, 0.164], [6.164, 8.649, 4.185], [6.364, 5.436, 0.275], [10.473, 3.29, 3.547], [7.255, 1.388, 0.719], [9.541, 8.119, 2.328], [8.425, 7.399, 10.862], [9.797, 10.508, 7.531], [3.337, 3.192, 5.063], [5.496, 5.899, 2.966], [1.264, 7.611, 5.339], [10.482, 5.423, 9.916], [9.878, 5.994, 4.544], [5.324, 3.962, 7.266], [2.528, 5.407, 3.647], [3.009, 9.655, 10.162]]}}, "structure_relaxed_by_dft": {"cubic_cell_side_angstrom": 10.98, "positions_angstrom": {"B": [[1.79, 9.86, 3.819], [6.99, 9.8, 7.569], [4.115, 9.564, 5.625], [2.72, 0.609, 5.326]], "Mg": [[2.284, 1.771, 2.593], [8.648, 7.853, 6.069], [5.799, 7.164, 7.039], [9.372, 2.314, 9.323], [8.396, 5.121, 7.404], [5.395, 8.012, 9.68], [5.203, 1.544, 3.199]], "O": [[9.216, 6.912, 3.353], [6.437, 8.747, 8.21], [10.28, 0.106, 6.055], [4.178, 8.48, 6.451], [10.64, 9.086, 7.806], [9.564, 9.54, 3.043], [8.194, 2.197, 10.756], [3.414, 10.658, 6.019], [7.042, 9.796, 3.509], [5.715, 4.51, 10.131], [6.859, 6.842, 10.504], [8.749, 0.797, 3.96], [2.18, 7.092, 0.944], [4.198, 8.864, 10.803], [8.194, 1.678, 6.354], [9.775, 0.608, 8.621], [1.583, 9.457, 0.001], [8.878, 6.984, 7.765], [3.953, 2.644, 10.7], [3.874, 0.945, 1.712], [10.641, 7.191, 5.407], [6.117, 2.56, 7.428], [4.535, 3.891, 5.839], [6.795, 8.037, 5.532], [6.017, 7.392, 3.175], [8.263, 8.063, 1.299], [10.284, 2.588, 5.007], [4.743, 9.449, 4.422], [8.935, 3.441, 2.901], [0.089, 6.727, 9.098], [1.408, 9.155, 4.922], [4.107, 5.739, 3.748], [10.88, 7.962, 1.493], [10.794, 4.87, 3.866], [5.892, 1.329, 4.976], [5.881, 0.825, 0.031], [4.252, 6.988, 8.372], [1.861, 9.366, 2.566], [3.718, 2.703, 3.588], [1.955, 7.301, 6.755], [2.189, 4.864, 2.149], [2.196, 4.344, 4.829], [8.345, 9.711, 7.116], [7.555, 4.703, 1.036], [4.075, 3.955, 8.326], [2.646, 9.123, 8.614], [6.356, 5.213, 7.305], [5.221, 5.796, 1.361], [1.805, 6.797, 4.044], [6.683, 2.381, 2.007], [9.086, 8.461, 9.841], [7.994, 0.172, 1.51], [3.356, 0.25, 10.111], [6.524, 4.687, 3.373], [0.641, 4.957, 10.951], [9.291, 6.062, 10.818], [2.636, 1.883, 5.778], [8.714, 5.556, 5.54], [6.316, 10.94, 7.239], [0.529, 2.521, 2.642], [9.773, 4.278, 8.935], [3.157, 5.086, 10.58], [2.152, 0.226, 4.073]], "Si": [[3.166, 7.936, 7.663], [7.481, 3.8, 2.383], [1.417, 8.477, 1.264], [6.566, 1.363, 6.405], [8.329, 10.598, 2.978], [9.972, 7.831, 8.599], [9.404, 1.288, 5.351], [4.167, 4.024, 9.925], [2.022, 5.506, 0.659], [4.272, 1.106, 0.157], [6.157, 8.638, 4.18], [6.35, 5.431, 0.273], [10.458, 3.286, 3.527], [7.246, 1.386, 0.711], [9.519, 8.099, 2.316], [8.404, 7.394, 10.83], [9.794, 10.484, 7.51], [3.321, 3.189, 5.06], [5.484, 5.892, 2.964], [1.247, 7.594, 5.332], [10.467, 5.41, 9.9], [9.844, 5.974, 4.528], [5.311, 3.959, 7.251], [2.523, 5.402, 3.646], [2.99, 9.643, 10.142]]}}, "run_times": ["melt and quench on the learned potential PET-MAD-S 1.6 (with VASP's single points, to correct its pressure), 6 runs (99 to 102 atoms): 6,117 to 7,112 s each on 4 vCPUs (AMD EPYC).", "r²SCAN+rVV10 relaxation in VASP, 6 runs (99 to 102 atoms): 208 to 603 s each on 16 vCPUs (AMD EPYC, Intel Xeon).", "r²SCAN response to a field in VASP, 4 runs (99 to 102 atoms): 679 to 1,525 s each on 16 vCPUs (AMD EPYC, Intel Xeon).", "r²SCAN response to a field in VASP (again, by damped steps, as the Born charges had missed their sum rule), 3 runs (99 to 102 atoms): 935 to 2,017 s each on 16 vCPUs (AMD EPYC, Intel Xeon).", "r²SCAN+rVV10 force constants in VASP, 4 runs (99 to 102 atoms): 490 to 934 s each on 16 vCPUs (AMD EPYC).", "r²SCAN+rVV10 elastic constants in VASP, 6 runs (99 to 102 atoms): 599 to 950 s each on 16 vCPUs (AMD EPYC, Intel Xeon).", "HSE06 levels in VASP, 4 runs (99 to 102 atoms): 120 to 160 s each on 16 vCPUs (AMD EPYC, Intel Xeon).", "r²SCAN optical spectrum in VASP, 4 runs (99 to 102 atoms): 369 to 833 s each on 16 vCPUs (AMD EPYC, Intel Xeon)."]}